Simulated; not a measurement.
{"formula": "Mn3Am2Sb4S12", "space_group": "C2/m", "property": "orbital make-up of the electronic states", "method": {"name": "r²SCAN, with Löwdin's projections of the states", "program": "our DFT code", "known_error": "In our tests on 61 crystals, our DFT code and VASP agreed within 0.05 eV on a centre and 1 point on a share nine times in ten, but another choice of orbitals often changes a share by 10 to 60% of itself, and typically moves a centre by 0.1 eV, or by 0.3 for an early metal's d and 0.7 for a metal's p."}, "notes": ["Our DFT code projects the states on free atoms' orbitals, made orthogonal by Löwdin's method, and our own script averages over energy, so counts and shares are approximate.", "A shell's centre is the mean energy of the middle 80% of its filled states, over all its element's atoms, and its marks are the means around their 10% and 90% points. Its count includes its share of the bonds, so a formally empty shell has one too.", "Energies are from the Fermi level, and states are counted down to −12 eV, or −17 for Am 6d, Sb 5s, Sb 5p and S 3p. A shell may have gaps between its marks, so its centre is a mean and needn't be a level. Weight in a distant band can pull a mark far out, and the centre too.", "In reality the 5f states of Am are much changed by spin–orbit coupling and by correlation, which are left out, so their figures are only a rough guide.", "Densities of states are of both spins, and are converged to about 5%, except beside narrow peaks and in dips. Those at the Fermi level are averaged over about 0.1 eV, so beside a steep edge they take in its tail.", "The rest of the states lies in shells that aren't named, such as most elements' outer s, or in no orbital, as between the atoms. Most metals' empty p shells aren't projected on, so their neighbours' counts and shares take in part of that weight.", "The d shell of Am is wide enough to take in part of the neighbours' states, so its weight in the filled states and at the Fermi level can be too high.", "These states are calculated without spin–orbit coupling, which would split Sb 5p.", "The remaining notes are on the crystal's structure and ground state.", "Nearly all the compounds of Am from which the hull is built are copies of like elements' compounds, so a missing competing phase is likelier than usual.", "A partly filled 5f shell has several states in r²SCAN, and a calculation can end in one that is up to 0.1 eV per atom above the lowest, with another gap and another ranking of the magnetic orders. In our tests against measurement, r²SCAN bound trivalent americium too weakly, by about 0.8 eV for each Am atom, and tetravalent by 0.4. So it can make americium divalent where it really isn't.", "The ground state's moments on americium are the spins alone, without the orbital moments that spin–orbit coupling brings. In trivalent americium, the usual kind, the orbital moment cancels the spin, so americium may really have no moment.", "Without a U, r²SCAN can turn an insulating sulfide or selenide with moments into a metal, as r²SCAN did GaV₄S₈ in our tests, though most such metals had no gap in HSE06 either.", "r²SCAN can give a metal moments that are too large, or that the real one lacks, and can choose the wrong order."], "caution": "The crystal's structure or ground state is in some doubt; see the notes after the results.", "structure": {"cell": {"a": 20.11, "b": 3.849, "c": 14.922, "beta": 126.72}, "sites": [["Mn", "2a", 0, 0, 0], ["Mn", "4i", 0.1993, 0, 0.3805], ["Am", "4i", 0.2422, 0, 0.135], ["Sb", "4i", 0.1089, 0, 0.55], ["Sb", "4i", 0.4598, 0, 0.1814], ["S", "4i", 0.0585, 0, 0.1955], ["S", "4i", 0.1652, 0, 0.8947], ["S", "4i", 0.2584, 0, 0.7063], ["S", "4i", 0.3412, 0, 0.5487], ["S", "4i", 0.4014, 0, 0.9787], ["S", "4i", 0.4093, 0, 0.3509]], "relaxed_in": "r²SCAN", "starting_structure": "a guess, made by putting other elements into another crystal's structure, with its cell estimated from like compounds, by learned potentials and a fit to DFT's volumes"}, "values": {"filled_shells": {"Mn 3d": {"electrons_per_atom": 5.3, "centre_eV": -3.18, "lower_mark_eV": -4.7, "upper_mark_eV": -1.2}, "Am 6d": {"electrons_per_atom": 1.8, "centre_eV": null, "lower_mark_eV": null, "upper_mark_eV": -1.4}, "Am 5f": {"electrons_per_atom": 6.5, "centre_eV": -0.55, "lower_mark_eV": -1.4, "upper_mark_eV": -0.2}, "Sb 5s": {"electrons_per_atom": 1.9, "centre_eV": -8.57, "lower_mark_eV": -14.0, "upper_mark_eV": -1.7}, "Sb 5p": {"electrons_per_atom": 2.3, "centre_eV": null, "lower_mark_eV": null, "upper_mark_eV": -1.8}, "S 3p": {"electrons_per_atom": 4.7, "centre_eV": -3.24, "lower_mark_eV": -5.7, "upper_mark_eV": -1.3}}, "states_at_the_fermi_level_per_eV_per_atom": 0.43, "mean_states_per_eV_per_atom_in_ranges_from_the_fermi_level": {"−1.5 to 0 eV": 0.72, "−0.3 to 0 eV": 0.71, "0 to 0.3 eV": 0.3, "0 to 1.5 eV": 0.082}, "shares_at_the_fermi_level_percent": {"Am 5f": 62, "S 3p": 25, "Mn 3d": 6, "Am 6d": 2, "Sb 5p": 2, "Sb 5s": 1, "the rest": 2}, "states_at_the_fermi_level_per_eV_per_atom_of_its_element": {"Mn 3d": 0.19, "Am 6d": 0.081, "Am 5f": 2.84, "Sb 5s": 0.034, "Sb 5p": 0.038, "S 3p": 0.19}}, "ground_state": {"method": "r²SCAN", "program": "our DFT code", "energy_above_hull_meV_per_atom": 17, "magnetic_order": "antiferromagnetic", "kind_of_order_is_decided_in_this_method": false}, "notes_on_the_results": {"notes": ["Part of Am 6d lies far down, among the s bands, which pull its lower mark down to −13.4 eV, and can pull its centre too, which comes out at −5.68 eV, so neither is given as a value.", "Part of Sb 5p lies far down, among the s bands, which pull its lower mark down to −12.7 eV, and can pull its centre too, which comes out at −4.97 eV, so neither is given as a value.", "Within 1.5 eV of the Fermi level the density of states, per eV and atom and averaged over about 0.1 eV, is highest (1.22) at −0.50 eV. It stays above half of that from −0.93 to −0.08 eV. Unaveraged, it is under 0.002, as in a gap or a very light band, from about +0.34 to +1.14 eV.", "The remaining notes are on the crystal's structure and ground state.", "One compound that might be among its lowest competing phases, Am₆Sb₆S₁₇ (structure by analogy, space group P2_12_12_1, with 116 atoms in its primitive cell), went uncalculated, so the energy above the hull may be too low.", "The magnetic order is undecided, since the lowest states are too close to rank with confidence.", "The ground state's Fermi level lies about 0.3 eV below a gap of about 0.9 eV, with 4 holes between them for every 42 atoms. r²SCAN puts the filled 5f levels of americium too high and the empty ones too low, which can close a gap.", "Spin–orbit coupling takes the ground state's density of states at the Fermi level from 0.43 to 0.52 per eV per atom."]}, "run_times": {"this_property": ["Our DFT code, r²SCAN single point with density of states (42 atoms, 243 k-points, 867-point k-mesh for the density of states, spin-polarised): 41 min on 16 vCPUs (Intel Xeon)."]}}